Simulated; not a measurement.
{"formula": "Mg2Pt3O8", "space_group": "C2/m", "property": "point defect", "of": {"defect": "interstitial O"}, "method": {"name": "HSE06 supercell at one k-point, with the atoms held where r²SCAN left them after a search in PBEsol, and corrected for its size", "program": "VASP 6.6.1, with our DFT code for the band gap and the permittivities, and pydefect 0.10.1 for the correction"}, "notes": ["Charges from 0 to −2 were calculated, in a supercell of 78 atoms whose images lie 9.6 Å apart. There, at one mean-value k-point, away from Γ, VASP relaxed nine defect structures with PBEsol, and then, with r²SCAN, the best at each charge that the defect held. A relaxation stops, often at its first step in the second functional, once it is predicted to gain under 4 meV more in the first or 8 meV in the second, and that gain is counted. One that runs out of steps may have up to 50 meV left. The size correction (after Kumagai and Oba) uses a static permittivity of 7.3 to 10.3 by axis.", "Only its likeliest places were calculated, so a lower one may have been missed. Only the nearest neighbours are listed, so longer bonds may be left out.", "In such a compound of Pt, HSE06's gap may be too wide as well as too narrow, and the levels' depths err with it.", "The remaining notes are on the crystal's structure and ground state.", "In our tests on compounds of Rh, Ir, Pd, Pt or Au with oxygen or a halogen, the gap in r²SCAN was typically 30 to 50% narrower than HSE06's, which may itself be too wide."], "caution": "Some of these results are doubtful; see the notes after them.", "values": {"host_band_gap_eV": 3.04, "stable_charges": [0], "further_charges_may_be_stable": true, "transition_levels": []}, "structure": {"cell": {"a": 9.634, "b": 6.03, "c": 5.297, "beta": 100.75}, "sites": [["Mg", "4i", 0.2976, 0, 0.9202], ["Pt", "2a", 0, 0, 0], ["Pt", "4h", 0, 0.2516, 0.5], ["O", "4i", 0.1046, 0, 0.3645], ["O", "4i", 0.3961, 0, 0.6274], ["O", "8j", 0.1224, 0.2276, 0.8574]], "relaxed_in": "r²SCAN", "starting_structure": "a calculated one from the Alexandria database"}, "ground_state": {"method": "r²SCAN", "program": "our DFT code", "energy_above_hull_meV_per_atom": 35, "magnetic_order": "none"}, "notes_on_the_results": {"notes": ["VASP then ran HSE06 on four of the defect's structures and on the perfect cell, with the atoms held. Those are the states that were stable in r²SCAN or might become so, and the hybrid hasn't tested any other charge. The valence-band top is the perfect cell's highest level, moved by r²SCAN's step from its k-point to the true top, and the gap of 3.0 eV is HSE06's by our DFT code. These values leave out spin–orbit coupling, which widens the ground state's gap by 0.04 eV.", "The defect is neutral at every Fermi level, with no level found in the gap. No positive state was found to be stable in the gap. No negative state was found to be stable in the gap (though the crossing (0/−1) lies only 0.21 eV inside the conduction band).", "Counting from the valence-band top, the study from r²SCAN's energies, in the same gap, has (0/−1) at 2.96 eV.", "At a charge of 0, it has 1 O at 1.43 Å.", "At a charge of 0, HSE06 leaves a force of 1.6 eV/Å, net of any in the perfect cell, on an atom, so that state might gain up to some tenths of an eV by relaxing.", "No run was made at a positive charge, since the search stops where PBEsol shows no level of the defect's own for more holes, so such a state isn't ruled out. Not every starting structure settled in the search for a distortion that traps a hole at a charge of −2, so a lower state at a charge of −1 may have been missed.", "The remaining notes are on the crystal's structure and ground state.", "Another structure of this formula, one built by analogy with a form of Ca₂Pt₃O₈, in space group R-3m, lies 8 meV per atom below the crystal."], "on_the_method": {"known_error": "This sort of defect wasn't checked systematically, but donors' levels deeper than 0.1 eV were 0.3 eV from measured ones on average, and anion vacancies' 0.5 eV."}}, "run_times": {"this_property": ["Our DFT code, r²SCAN single point (13 atoms, 72 k-points): 11 s on 4 vCPUs (Intel Xeon).", "Our DFT code, HSE06 single point with band energies (13 atoms, 75 k-points, bands at 6 k-points): 98 s on 16 vCPUs (Intel Xeon).", "Our DFT code, r²SCAN single point with band energies (13 atoms, 135 k-points, bands at 4 k-points): 14 s on 4 vCPUs (Intel Xeon).", "Our DFT code, r²SCAN DFPT Γ-point phonons, permittivity and Born charges with their ground state (13 atoms, 5×5×5 k-mesh, further k-points of its own for the field's response): 51 s on 16 vCPUs (AMD EPYC).", "pydefect, finite-size charge corrections, 17 runs: 2 to 3 s each on 4 vCPUs, summing to 39 s.", "Its runs, timed or not, include those on the perfect crystal, and the semilocal search for the defect's structures."]}}